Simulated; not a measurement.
{"material": "amorphous Si₈₄Sr₁₆ oxynitride with 73% N", "nominal_atomic_percent": {"N": 41.91, "O": 15.5, "Si": 35.78, "Sr": 6.81}, "how_its_cells_were_made": "The learned potential PET-MAD-S 1.6 cooled 6 melts of about 101 atoms (starting temperature 3600 to 4100 K) at 79 to 90 K/ps, with its pressure corrected to DFT's, to 45% of their starting temperature, and then to 300 K in a few ps. VASP, in r²SCAN+rVV10 without spin, then relaxed each glass's atoms and volume at 0 K. Springs kept the hot anions from pairing. So fast a quench leaves more disorder than a real glass has, and the composition may really crystallise or unmix.", "cell": "Number 3 of 6. One cell's values scatter about the glass's.", "atoms_in_the_cell": {"N": 42, "O": 15, "Si": 36, "Sr": 6}, "structure": {"method": "A learned potential's quench, last relaxed in r²SCAN+rVV10 by our DFT code.", "cubic_cell_side_angstrom": 10.821, "positions_angstrom": {"N": [[0.67, 7.46, 5.65], [10.72, 4.39, 0.9], [6.71, 8.99, 1.87], [5.01, 9.72, 10.38], [4.39, 4.63, 3.76], [9.27, 8.22, 1.23], [0.48, 4.6, 6.64], [8.35, 5.75, 0.01], [1.16, 8.59, 2.52], [8.77, 7.74, 3.9], [5.4, 6.39, 5.42], [10.25, 2.62, 9.4], [6.48, 1.55, 10.38], [10.76, 10.36, 0.43], [5.22, 0.36, 1.75], [4.05, 1.96, 10.5], [6.89, 3.91, 5.03], [3.21, 3.87, 1.58], [2.83, 7.38, 3.94], [1.28, 2.0, 0.61], [4.25, 8.49, 6.1], [8.95, 3.18, 6.89], [6.91, 1.39, 6.37], [0.39, 9.17, 8.07], [2.65, 8.24, 9.66], [9.17, 5.24, 5.09], [2.01, 3.96, 9.93], [7.01, 9.27, 5.61], [0.2, 7.55, 10.57], [3.45, 10.11, 3.85], [4.67, 0.36, 6.21], [2.91, 5.85, 6.35], [10.14, 9.89, 5.43], [6.03, 0.43, 3.95], [8.4, 10.12, 3.32], [5.77, 6.99, 10.81], [6.6, 7.42, 7.66], [8.64, 5.12, 2.69], [5.87, 4.36, 9.85], [3.84, 8.36, 1.44], [1.95, 10.54, 6.26], [0.08, 1.09, 7.11]], "O": [[4.66, 3.34, 6.07], [9.09, 8.06, 6.77], [8.63, 7.93, 9.34], [8.32, 3.16, 0.9], [2.61, 10.49, 0.59], [8.72, 2.59, 4.24], [4.98, 2.31, 8.2], [7.74, 0.9, 1.64], [0.67, 1.45, 4.34], [1.74, 0.47, 9.17], [0.28, 6.18, 3.36], [5.96, 3.08, 1.97], [8.93, 5.75, 7.8], [1.04, 6.65, 8.2], [3.82, 2.05, 3.38]], "Si": [[3.75, 6.94, 5.36], [9.62, 4.79, 6.66], [6.64, 5.64, 10.54], [7.0, 2.25, 1.05], [8.21, 7.23, 7.87], [1.14, 10.69, 7.81], [3.39, 9.21, 10.77], [8.25, 8.6, 2.5], [8.6, 9.25, 4.81], [0.48, 3.35, 10.51], [2.77, 2.93, 0.28], [6.8, 10.65, 2.56], [1.09, 7.96, 9.14], [10.6, 8.62, 6.53], [0.09, 8.79, 1.08], [5.35, 4.64, 5.08], [5.26, 1.93, 6.67], [5.5, 8.43, 0.8], [5.98, 7.9, 6.18], [10.06, 2.35, 7.84], [1.29, 6.1, 6.67], [5.41, 2.76, 9.71], [1.13, 7.48, 3.94], [1.3, 0.45, 10.8], [4.47, 0.57, 3.24], [2.97, 8.76, 2.85], [8.25, 4.21, 4.06], [5.02, 0.58, 0.11], [0.46, 0.41, 5.51], [3.5, 10.03, 5.65], [4.45, 3.46, 2.6], [9.49, 6.21, 3.78], [9.09, 4.59, 1.1], [9.29, 7.2, 10.66], [7.83, 2.62, 5.71], [6.25, 10.81, 5.54]], "Sr": [[2.47, 3.32, 7.66], [1.87, 3.77, 3.94], [10.07, 1.31, 2.4], [4.38, 6.71, 8.55], [8.4, 10.44, 10.13], [2.1, 5.97, 0.83]]}}, "density": {"method": "The volume that VASP's r²SCAN+rVV10 gave after the learned potential's quench.", "known_error": "It was 4% from the measured density (root mean square) in 45 oxide glasses and dense films.", "g_per_cm3": 3.1}, "thermal_conductivity": {"method": "Calculated by the harmonic theory of Allen and Feldman, in r²SCAN+rVV10 without spin, by our plane-wave PAW DFT code. That relaxed the cell's atoms again at its volume, to 0.003 eV/Å, and found its force constants by perturbation theory, at 500 eV and Γ. They were interpolated to 4×4×4 wavevectors, with the long-ranged forces of the Born charges. A mode's diffusivity sums its couplings to the others by the heat flux, and we gave that sum's delta function a Gaussian's standard deviation of 1.6 meV, which is four spacings of the lower half of the modes. The modes have Bose–Einstein statistics, and the structure is frozen at every temperature. Anharmonicity, the long free paths of sound waves, any electrons' heat and a film's interfaces are left out.", "known_error": "It usually reads low, and it failed its check on films. For about 55 bulk oxide glasses at room temperature, it gave a median 0.8 of the measured value, and 0.65 to 1.1 for eight in ten. About a quarter of those were measured as diffusivities, which we multiplied by our own heat capacities. For 19 oxide and nitride films the median was 0.8 too, but that range was 0.5 to 1.6, and it predicted the changes between one laboratory's films no better than assuming none. In–Zn and In–Ga–Zn oxides read 0.45 to 0.75, and no oxide of Hf or Zr could be checked. Other temperatures are nearly unchecked, and the cold values can be much lower still, as Si₃N₄'s was at 100 K.", "at_300_k_w_per_m_k": 1.03, "along_x_y_and_z_at_300_k_w_per_m_k": [1.04, 1.02, 1.02], "by_temperature_w_per_m_k": {"100 K": 0.416, "150 K": 0.64, "200 K": 0.808, "250 K": 0.934, "300 K": 1.03, "400 K": 1.16, "500 K": 1.24, "600 K": 1.29}}, "dielectric_response": {"method": "Perturbation theory in r²SCAN+rVV10 by our DFT code, on a shifted 2×2×2 mesh, with the ions' part from the harmonic modes at Γ. One soft mode can dominate that part in a cell.", "known_error": "These weren't themselves checked against measurements. In 356 oxide cells both constants were a median 2% above those of a method in VASP, whose static constant erred by about 25% against measured oxides. That one was 1.6 to 1.8 times too high for five of nine films with much La or Zr, and only 0.4 to 0.6 of the four highest measured constants, those of Nb₂O₅, SrTa₂O₆, LaLuO₃ and a bismuth borate.", "electronic_dielectric_constant": 3.56, "static_dielectric_constant": 11.7, "mean_born_charges_e": {"N": -2.35, "O": -2.01, "Si": 3.16, "Sr": 2.54}}, "run_times": ["r²SCAN+rVV10 relaxation, perturbation theory with a field and Allen–Feldman sums in our DFT code (99 atoms): 361 s on 16 vCPUs (AMD EPYC)."]}